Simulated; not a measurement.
{"formula": "GaAl2P3", "space_group": "Cc", "property": "point defect", "of": {"defect": "Mg on Ga's site"}, "method": {"name": "DD-RSH-CAM supercell at one k-point, with the atoms held where r²SCAN left them after a search in PBEsol, and corrected for its size", "program": "VASP 6.6.1, with our DFT code for the band gap and the permittivities, and pydefect 0.10.1 for the correction", "known_error": "Four deep acceptors' levels were 0.4 to 1.2 eV deeper than measured."}, "notes": ["Charges from +1 to −1 were calculated, in a supercell of 48 atoms whose images lie 10.2 Å apart. There, at one mean-value k-point, away from Γ, VASP relaxed eight defect structures with PBEsol, and then, with r²SCAN, the best at each charge that the defect held. A relaxation stops, often at its first step in the second functional, once it is predicted to gain under 4 meV more in the first or 8 meV in the second, and that gain is counted. One that runs out of steps may have up to 50 meV left. The size correction (after Kumagai and Oba) uses a static permittivity of 10.1.", "Only the nearest neighbours are listed, so longer bonds may be left out.", "A shallow level's depth isn't the hybrid's own, since the model takes its mass and permittivity from the study in r²SCAN.", "The remaining notes are on the crystal's structure and ground state.", "The gap in r²SCAN is typically 20 to 30% too narrow, by our tests."], "caution": "Some of these results are doubtful; see the notes after them.", "structure": {"cell": {"a": 6.702, "b": 11.606, "c": 6.701, "beta": 109.48}, "sites": [["Ga", "4a", 0, 0.083, 0], ["Al", "4a", 0.0002, 0.2499, 0.5001], ["Al", "4a", 0.4996, 0.0834, 0.5], ["P", "4a", 0.3749, 0.4168, 0.1252], ["P", "4a", 0.3752, 0.2503, 0.6251], ["P", "4a", 0.3749, 0.0834, 0.125]], "relaxed_in": "r²SCAN", "starting_structure": "a calculated one from the Alexandria database"}, "values": {"host_band_gap_eV": 2.44, "stable_charges": [0, -1], "transition_levels": [{"charges": "0/-1", "above_valence_band_eV": 0.08, "below_conduction_band_eV": 2.36, "kind": "shallow acceptor"}]}, "ground_state": {"method": "r²SCAN", "program": "our DFT code", "energy_above_hull_meV_per_atom": 3, "magnetic_order": "none"}, "notes_on_the_results": {"notes": ["VASP then ran DD-RSH-CAM on two of the defect's structures and on the perfect cell, with the atoms held. Those are the states that were stable in r²SCAN or might become so, and the hybrid hasn't tested any other charge. The valence-band top is the perfect cell's highest level, moved by r²SCAN's step from its k-point to the true top, and the gap of 2.4 eV is DD-RSH-CAM's by our DFT code. DD-RSH-CAM's share of exact exchange falls from 100% at short range to 13% at long range, which is the inverse of the crystal's electronic permittivity, and is half way between at 0.4 Å.", "As the Fermi level rises through the gap, the defect's charge goes from 0 to −1. (0/−1) is shallow: no deeper state of its hole was found, and a hydrogen-like model with a calculated band mass of 0.6 free-electron masses binds it by roughly 0.08 eV. No positive state was found to be stable in the gap.", "Counting from the valence-band top, the study from r²SCAN's energies, in HSE06's gap of 2.3 eV, has (0/−1) shallow, about 0.08 eV from the valence-band top by a hydrogen-like model.", "At a charge of −1, it has 4 P at 2.46 Å, where Ga had 4 P at 2.37 Å.", "In DD-RSH-CAM some of the charge is in a band at a charge of 0, so that state is left out.", "These further numbers aren't settled. A state at a charge of 0 isn't counted, since some of the charge is in a band. If it is counted, then by DD-RSH-CAM's own states, at 0 and −1, (0/−1) lies 0.40 eV above the valence-band top. The energy of so spread a hole depends on the cell. At its one k-point, the perfect crystal's highest filled level lies 0.08 eV below the valence-band top, and the hole gains up to 0.23 eV by exchange with itself."]}, "run_times": {"this_property": ["Our DFT code, r²SCAN DFPT permittivity and Born charges with their ground state (12 atoms, 4×4×4 k-mesh, 6×6×6 k-mesh for the density and further k-points of its own for the field's response): 3.5 min on 4 vCPUs (Intel Xeon 6975P-C).", "Our DFT code, RPA@r²SCAN dielectric matrix at one q-point with its ground state (12 atoms, 3 k-points, 1,025 empty bands, 150 eV screening cutoff): 34 s on 16 vCPUs (AMD EPYC).", "Our DFT code, DD-RSH-CAM single point (12 atoms, 36 k-points): 63 s on 16 vCPUs (AMD EPYC).", "Our DFT code, DD-RSH-CAM's screened stand-in single point with band energies (12 atoms, 36 k-points, bands at 2 k-points): 1.9 min on 16 vCPUs (AMD EPYC).", "Our DFT code, r²SCAN single point (12 atoms, 36 k-points): 8 s on 4 vCPUs (AMD EPYC).", "Our DFT code, HSE06 single point with band energies (12 atoms, 36 k-points, bands at 2 k-points): 63 s on 16 vCPUs (AMD EPYC).", "Our DFT code, r²SCAN single point with band energies (12 atoms, 84 k-points, bands at 4 k-points): 11 s on 4 vCPUs (AMD EPYC).", "Our DFT code, r²SCAN DFPT Γ-point phonons, permittivity and Born charges with their ground state (12 atoms, 4×4×4 k-mesh, 6×6×6 k-mesh for the density and further k-points of its own for the field's response): 83 s on 16 vCPUs (AMD EPYC).", "pydefect, finite-size charge corrections, 8 runs: 2 s each on 4 vCPUs, summing to 16 s.", "Its runs, timed or not, include those on the perfect crystal, and the semilocal search for the defect's structures."]}}